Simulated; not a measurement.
{"formula": "CaAg2In2", "space_group": "C2/m", "property": "optical response and colour of a metal", "method": {"name": "r²SCAN", "program": "dft", "known_error": "In our tests on 21 metals, its reflectance near 633 nm missed the measured one by 4 percentage points in the median, but by 19 to 28 in copper, TiN and AuAl₂, and in an earlier test by 38 in VN."}, "notes": ["The spectrum is that of independent particles, without local fields or spin–orbit coupling. The free electrons' damping isn't calculated, but taken as 0.1 eV. The transitions between bands are smeared by 0.1 eV, and their lifetimes, which would smooth peaks and dips, are left out.", "A reflectance is a flat surface's at normal incidence, and the colour is that of its mirror reflection in daylight. They and ε are means over polarisations. The film is free-standing and has that mean ε, and the sunlight is AM1.5G. The sphere is far smaller than the wavelength, and a value for a range is a mean over photon energy.", "r²SCAN puts the filled d bands of Ag too high, so any transitions from them begin too low, in a true metal by some tenths of an eV.", "The lowest plasmon is taken as the first energy at which ε₁ rises through zero with an ε₂ under 2, or under 5 if that zero is sharp. The strongest peak of energy loss can lie far higher. Over 8 eV ε₁ often grazes zero, so the plasmon can be many eV wide, and another zero could have counted. Its energy hasn't been tested against measurement."], "values": {"unscreened_plasma_energy_of_free_electrons_eV": 5.46, "least_unscreened_plasma_energy_over_polarisations_eV": 4.95, "polarisation_of_plasmon_and_onset": "in the direction in which the crystal conducts best", "lowest_plasmon_eV": 10.17, "interband_onset_eV": null, "reflectance_percent": {"450 nm": 58, "550 nm": 62, "633 nm": 63, "650 nm": 63}, "permittivity_at_633_nm": {"ε1": -7.5, "ε2": 18}, "interband_ε2": {"0.5 eV": 39, "0.75 eV": 36, "1 eV": 27, "1.25 eV": 24, "1.5 eV": 18, "2 eV": 17, "3 eV": 10, "5 eV": 3.6}, "plasmonic_quality_−ε1/ε2_at_633_nm": 0.42, "colour_CIELAB": {"L*": 83, "a*": -1, "b*": 3, "C*": 4}, "sunlight_absorbed_by_an_opaque_piece_percent": 34, "daylight_through_a_10_nm_film_percent": 26, "width_of_hyperbolic_range_eV": 0.0, "absorption_of_a_small_sphere_in_water_um2_per_um3": {"400 to 700 nm": 19, "700 to 1350 nm": 5.3}, "mean_interband_ε2_from_800_to_2500_nm": 28}, "structure": {"cell": {"a": 10.57, "b": 4.668, "c": 5.365, "beta": 113.07}, "sites": [["Ca", "2a", 0, 0, 0], ["Ag", "4i", 0.2703, 0, 0.8713], ["In", "4i", 0.3522, 0, 0.4406]], "relaxed_in": "r²SCAN", "starting_structure": "a calculated one from the Alexandria database"}, "ground_state": {"method": "r²SCAN", "program": "dft", "energy_above_hull_meV_per_atom": 71, "magnetic_order": "none"}, "notes_on_the_results": {"notes": ["The free electrons' plasma energy is 5.46 eV (6.2 at 26° from c, 5.1 along b and 4.9 at 49° from a). The plasmon is given for light polarised in the direction in which the crystal conducts best. With the transitions between bands, the lowest plasmon lies at 10.17 eV, where that polarisation's ε₁ rises through zero and ε₂, with the free electrons' part, is 0.73.", "For light polarised in the direction in which the crystal conducts best, the ε₂ of the transitions between bands is already over 1 at 0.3 eV, the lowest energy that is looked at, so no onset is given. A clear window, in which it stays under 1 just above the plasmon, is looked for only where the plasmon lies under 5 eV.", "At 633 nm, by axis, ε is −13 + 13i nearly perpendicular to the bc plane, −9.1 + 19i at 6° from c and −0.81 + 21i along b. Depending on the polarisation, the reflectance runs from 55 to 70%, a contrast of 15 points.", "The absorption of a small sphere of it in water has no strong, clear peak between 0.5 and 5 eV, but rises to 144 μm² per μm³ by 5 eV. The sphere's plasmon needs ε₁ near −3.5 and a small ε₂.", "From 1.33 eV to 1.81 eV, ε₁ is negative for one polarisation and positive for another. But to count as hyperbolic it has to be larger in size than ε₂ in both, and no such range is 0.05 eV wide. Within that stretch it comes nearest at 1.56 eV, where ε is −19 + 16i at 10° from a and 5.8 + 19i along b."]}, "run_times": {"this_property": ["r²SCAN single point with independent-particle optics (5 atoms, 480 k-points, 78 bands, k·p interpolation between the k-points): 70 s on 4 vCPUs (AMD EPYC)."]}}